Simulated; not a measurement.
{"formula": "Cs6CdF8", "space_group": "R-3", "property": "Bader charges", "method": {"name": "r²SCAN, with Bader's analysis of the density", "program": "our DFT code", "known_error": "In our tests on over 100 crystals, our DFT code's and VASP's mean charges of an element differed by 0.01 e in the median, and by about 0.3 e at most, in perchlorates, where our DFT code's match a calculation with all the electrons."}, "notes": ["A Bader charge is not an oxidation state: in a salt it's usually smaller, and in an alloy it also counts how the atoms share the space.", "Our own script averages the atoms' charges, and gives any maximum of the density on a bond between two like atoms of a non-metal or metalloid to those atoms.", "The remaining notes are on the crystal's structure and ground state.", "The gap of a halide in r²SCAN is typically 25 to 35% too narrow, by our tests."], "structure": {"cell": {"a": 8.474, "c": 17.424}, "sites": [["Cs", "18f", 0.0226, 0.4053, 0.913], ["Cd", "3a", 0, 0, 0], ["F", "6c", 0, 0, 0.343], ["F", "18f", 0.0106, 0.2259, 0.0735]], "relaxed_in": "r²SCAN", "starting_structure": "a calculated one from the Alexandria database"}, "values": {"mean_charges_e": {"Cs": 0.89, "Cd": 1.45, "F": -0.85}, "mean_basin_volumes_Å3": {"Cs": 34.1, "Cd": 14.3, "F": 17.1}}, "ground_state": {"method": "r²SCAN", "program": "our DFT code", "energy_above_hull_meV_per_atom": 49, "magnetic_order": "none"}, "run_times": {"this_property": ["Our DFT code, r²SCAN single point with Bader charges (15 atoms, 5×5×5 k-mesh): 28 s on 4 vCPUs (Intel Xeon)."]}}